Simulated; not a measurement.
{"formula": "Tl(NH3)2Cl", "space_group": "C2/c", "property": "spin–orbit splittings at the band edges", "method": {"name": "r²SCAN with spin–orbit coupling", "program": "dft", "known_error": "In our tests on 11 semiconductors with no atom heavier than tellurium, r²SCAN's split-off energies were typically 5% under the measured ones (in Carrier and Wei, arXiv:cond-mat/0403409), while its gaps are usually too narrow, and its spin splittings have had only one test against measurement (Sakano et al., arXiv:1205.3005)."}, "notes": ["The bands, and so the gap, were made self-consistent with spin–orbit coupling, with no atom moved.", "The crystal has an inversion, which with time reversal keeps every level twofold, so no band's spins are split.", "Coordinates of k are in the reciprocal axes of the conventional cell.", "The remaining notes are on the crystal's structure and ground state.", "Without spin–orbit coupling, the gap in r²SCAN+rVV10 of a halide of Tl or Pb is typically about 10% too narrow.", "With spin–orbit coupling a gap in r²SCAN+rVV10 is usually too narrow, so it needn't be nearer the real one than the gap without."], "values": {"r²SCAN_gap_without_the_coupling_eV": 3.83, "r²SCAN_gap_with_the_coupling_eV": 3.7, "valence_top_at": "zone-boundary point k = (1, 0, 0)", "conduction_bottom_at": "zone-boundary point k = (1, 0, 0)", "valence_spin_splitting_meV": 0, "valence_spin_splitting_coefficient_α_eV_Å": 0, "conduction_spin_splitting_meV": 0, "conduction_spin_splitting_coefficient_α_eV_Å": 0}, "structure": {"cell": {"a": 9.561, "b": 8.851, "c": 5.827, "beta": 84}, "sites": [["Tl", "4e", 0, 0.1604, 0.25], ["N", "8f", 0.1823, 0.3765, 0.1951], ["H", "8f", 0.134, 0.5233, 0.7388], ["H", "8f", 0.212, 0.3799, 0.0229], ["H", "8f", 0.2295, 0.1364, 0.7231], ["Cl", "4e", 0, 0.7111, 0.25]], "relaxed_in": "r²SCAN+rVV10", "starting_structure": "a calculated one from the Alexandria database"}, "ground_state": {"method": "r²SCAN+rVV10", "program": "dft", "energy_above_hull_meV_per_atom": 9, "magnetic_order": "none"}, "notes_on_the_results": {"notes": ["Without the coupling, neither edge is a threefold level that lies clear of the other bands, so no split-off energy is given."]}, "run_times": {"this_property": ["r²SCAN single point (20 atoms, 48 k-points): 5 s on 4 vCPUs (AMD EPYC).", "r²SCAN single point (20 atoms, 180 k-points): 6 s on 16 vCPUs (Intel Xeon).", "r²SCAN single point with band energies (20 atoms, 48 k-points, bands at 106 k-points): 8 s on 16 vCPUs (Intel Xeon).", "r²SCAN single point with band energies, 2 runs (20 atoms, 48 k-points): 5 s (bands at 18 k-points) and 6 s (bands at 15 k-points) on 4 vCPUs (AMD EPYC).", "r²SCAN+SOC single point with band energies (20 atoms, 48 k-points, with a search for the band edges over many further k-points): 10 s on 16 vCPUs (Intel Xeon).", "Together these used 7.5 vCPU-minutes."]}}